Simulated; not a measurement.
{"formula": "Cu4Ag3Au2", "space_group": "C2/m", "property": "optical response and colour of a metal", "method": {"name": "r²SCAN", "program": "dft", "known_error": "In our tests on 21 metals, its reflectance near 633 nm missed the measured one by 4 percentage points in the median, but by 19 to 28 in copper, TiN and AuAl₂, and in an earlier test by 38 in VN."}, "notes": ["The spectrum is that of independent particles, without local fields or spin–orbit coupling. The free electrons' damping isn't calculated, but taken as 0.1 eV. The transitions between bands are smeared by 0.1 eV, and their lifetimes, which would smooth peaks and dips, are left out.", "A reflectance is a flat surface's at normal incidence, and the colour is that of its mirror reflection in daylight. They and ε are means over polarisations. The film is free-standing and has that mean ε, and the sunlight is AM1.5G. The sphere is far smaller than the wavelength, and a value for a range is a mean over photon energy.", "r²SCAN puts the filled d bands of Cu, Ag and Au too high, so any transitions from them begin too low, in a true metal by some tenths of an eV.", "The lowest plasmon is taken as the first energy at which ε₁ rises through zero with an ε₂ under 2, or under 5 if that zero is sharp."], "values": {"unscreened_plasma_energy_of_free_electrons_eV": 7.98, "least_unscreened_plasma_energy_over_polarisations_eV": 7.7, "polarisation_of_plasmon_and_onset": "none, as they are those of the mean ε", "lowest_plasmon_eV": null, "interband_onset_eV": null, "reflectance_percent": {"450 nm": 55, "550 nm": 68, "633 nm": 80, "650 nm": 83}, "permittivity_at_633_nm": {"ε1": -12, "ε2": 5.2}, "interband_ε2": {"0.5 eV": 68, "0.75 eV": 25, "1 eV": 9.2, "1.25 eV": 4.4, "1.5 eV": 2.4, "2 eV": 4.8, "3 eV": 6.0, "5 eV": 4.6}, "plasmonic_quality_−ε1/ε2_at_633_nm": 2.2, "colour_CIELAB": {"L*": 87, "a*": 3, "b*": 12, "C*": 13}, "sunlight_absorbed_by_an_opaque_piece_percent": 18, "daylight_through_a_10_nm_film_percent": 46, "width_of_hyperbolic_range_eV": 0.0, "absorption_of_a_small_sphere_in_water_um2_per_um3": {"400 to 700 nm": 32, "700 to 1350 nm": 0.94}, "mean_interband_ε2_from_800_to_2500_nm": 18}, "structure": {"cell": {"a": 8.269, "b": 4.029, "c": 8.183, "beta": 102.43}, "sites": [["Cu", "4i", 0.0003, 0, 0.6667], ["Cu", "4i", 0.3347, 0, 0.1107], ["Ag", "2a", 0, 0, 0], ["Ag", "4i", 0.3345, 0, 0.4354], ["Au", "4i", 0.3333, 0, 0.7849]], "relaxed_in": "r²SCAN", "starting_structure": "a calculated one from the Alexandria database"}, "ground_state": {"method": "r²SCAN", "program": "dft", "energy_above_hull_meV_per_atom": 73, "magnetic_order": "none"}, "notes_on_the_results": {"notes": ["The free electrons' plasma energy is 7.98 eV (8.3 at 5° from a, 8.0 along b and 7.7 nearly perpendicular to the ab plane). The mean ε₁ first rises through zero at 7.47 eV, but with an ε₂ of 2.8 that is too damped to count as a plasmon. With such a loss a zero counts only if its width is under a fifth of its energy, and this one's width is more than that energy. The mean ε has no plasmon up to 22 eV.", "Up to 8 eV, the mean ε₂ of the transitions between bands has a local peak of 6.1 at 2.8 eV. It is already over 1 at 0.3 eV, the lowest energy that is looked at, so no onset is given.", "At 633 nm, depending on the polarisation, the reflectance runs from 78 to 82%, a contrast of 4 points.", "The absorption of a small sphere of it in water has no strong, clear peak between 0.5 and 5 eV, but rises to 97 μm² per μm³ by 5 eV. The sphere's plasmon needs ε₁ near −3.5 and a small ε₂.", "From 6.23 eV to 6.94 eV, ε₁ is negative for one polarisation and positive for another, and that is the widest of several such stretches. But to count as hyperbolic it has to be larger in size than ε₂ in both, and no such range is 0.05 eV wide. Within that stretch it comes nearest at 6.45 eV, where ε is −0.15 + 3.3i along b and 0.15 + 3.4i at 29° from a."]}, "run_times": {"this_property": ["r²SCAN single point with independent-particle optics (9 atoms, 540 k-points, 270-point k-mesh for the optics, 130 bands, k·p interpolation between the k-points): 2.1 min on 16 vCPUs (AMD EPYC)."]}}